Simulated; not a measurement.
{"material": "amorphous Sn₅₉In₃₆Zn₅ oxide", "family": "amorphous oxide semiconductors", "design": {"base": "Sn", "second": "In", "second_percent": 36, "third": "Zn", "third_percent": 5, "fourth": null, "fourth_percent": 0}, "nominal_atomic_percent": {"In": 13.0, "O": 63.9, "Sn": 21.3, "Zn": 1.81}, "method": "One cell of this glass, which learned potentials quenched from the melt and DFT then relaxed. One cell's values scatter about the glass's. Springs kept the hot anions from pairing. So fast a quench leaves more disorder than a real glass has, and the composition may really crystallise or unmix. VASP then calculated the cells in r²SCAN+rVV10 at one k-point, without spin. A cell counts as relaxed if no force is over 0.15 eV/Å. A learned potential proposes how the ions follow a strain or a field, and directions in which it slides are pinned. That can leave one cell's modulus a fifth too high. The moduli are Voigt's averages, an upper bound. Neighbours are counted within 1.32 times the cation's usual distance to its three nearest anions, and their means are over the cations. The mean bond length averages each kind of bond's median. The formation energy is from the elements' crystals and molecules, whose runs had their own cutoff and k-meshes, with no correction. The electrons' responses are plain r²SCAN's. ε∞ is from our DFT code, by perturbation theory on a 3×3×3 mesh, with the cells as VASP had relaxed them. The ions' part of κ is VASP's, with Born charges from a finite field at one k-point. The spectrum is VASP's, of independent electrons on a 3×3×3 mesh, with the empty bands raised by HSE06's shift. Tauc's line is fitted where α is 30,000 to 200,000 per cm, and no gap is given where it ends well below the cells' lowest transitions. The index is at 633 nm, from our DFT code's ε∞, with that spectrum's dispersion.", "check_against_measurements": {"summary": "Against measurements on dense films and bulk glasses of oxides and oxynitrides, this method's mean error, and its root-mean-square error in a change, were: density 1% low and 5% (45 cases); Young's modulus 18% low and 21% (29 cases); index 1% high and 3% (34 cases); dielectric constant κ 3% low and 37% (76 cases); Tauc gap 13% low and 23% (31 cases, and 1 with no value). Over amorphous materials of all sorts, they were 1% high and 2% for 50 bond lengths, and 1% high and 13% for 53 coordination numbers. No formation energy or thermal conductivity was compared. Those cases had ε∞ from VASP's finite field at one k-point, so the index and κ with our DFT code's ε∞ haven't been compared with measurements.", "properties": {"density": {"bar": "met", "least_change_taken_as_resolved": "12%"}, "Young's modulus": {"bar": "missed, with an error in a change of 21% (23% among films), against a bar of 11% and 64% for predicting no change", "least_change_taken_as_resolved": "26%"}, "refractive index": {"bar": "missed, with an error in a change of 4.1% among films, against a bar of 3.5% and 19% for predicting no change", "least_change_taken_as_resolved": "7%"}, "dielectric constant κ": {"bar": "missed, with an error in a change of 37% (45% among films), against a bar of 15% and 90% for predicting no change", "least_change_taken_as_resolved": "57%"}, "mean bond length": {"bar": "missed, with an error in a change of 2.7% among films, against a bar of 2% and 22% for predicting no change", "least_change_taken_as_resolved": "4%"}, "mean coordination number": {"bar": "missed, with an error in a change of 13% (15% among films), against a bar of 10% and 69% for predicting no change", "least_change_taken_as_resolved": "17%"}}}, "atoms_in_the_cell": {"In": 12, "O": 62, "Sn": 21, "Zn": 2}, "density_g_per_cm3": 6.798, "youngs_modulus_gpa": 109.826, "mean_coordination": 5.914, "mean_bond_length_angstrom": 2.104, "formation_energy_ev_per_atom": -1.761, "static_dielectric_constant": 18.28, "refractive_index": 2.195, "bulk_modulus_gpa": 128.392, "shear_modulus_gpa": 40.454, "electronic_dielectric_constant": 4.494, "hse06_gap_between_levels_at_gamma_ev": 2.033, "failures": [], "structure_from_the_learned_potential": {"cubic_cell_side_angstrom": 10.707, "positions_angstrom": {"In": [[0.746, 7.857, 7.558], [6.594, 4.233, 7.062], [1.175, 6.561, 3.772], [3.706, 9.654, 9.861], [8.722, 0.549, 2.376], [1.692, 1.237, 0.662], [8.827, 7.301, 2.119], [5.312, 1.497, 1.297], [6.019, 7.508, 7.751], [6.703, 9.49, 0.314], [0.423, 4.087, 9.07], [2.625, 4.316, 1.404]], "O": [[2.061, 5.08, 10.052], [1.454, 10.002, 6.422], [1.406, 4.428, 7.244], [2.344, 8.412, 3.893], [10.549, 8.023, 5.673], [8.329, 0.821, 8.938], [3.662, 10.33, 7.464], [6.0, 4.812, 3.082], [4.083, 10.123, 4.384], [7.971, 2.196, 3.657], [8.128, 9.253, 1.767], [4.853, 1.696, 5.81], [9.72, 4.978, 10.442], [2.068, 1.931, 5.625], [0.392, 1.958, 8.233], [5.977, 2.764, 8.435], [4.279, 5.19, 8.503], [5.414, 0.124, 9.591], [7.226, 0.787, 0.821], [9.918, 3.045, 5.878], [7.877, 5.062, 5.627], [5.291, 1.609, 3.319], [8.817, 5.096, 2.575], [3.651, 6.134, 2.712], [8.137, 7.36, 4.149], [7.399, 8.5, 9.236], [10.414, 5.44, 4.911], [3.482, 2.096, 8.381], [1.822, 7.934, 9.443], [10.298, 0.05, 3.709], [7.751, 8.149, 6.576], [4.383, 7.968, 8.836], [7.444, 2.415, 6.338], [4.715, 10.082, 1.211], [3.215, 3.271, 3.288], [2.571, 7.332, 6.704], [9.766, 7.64, 0.114], [0.968, 3.114, 0.457], [7.263, 6.687, 0.669], [4.385, 7.576, 0.657], [9.775, 6.468, 7.9], [7.048, 5.829, 8.431], [1.89, 10.693, 9.649], [2.142, 9.006, 1.209], [5.138, 8.006, 5.862], [8.79, 3.394, 8.725], [6.548, 10.481, 6.899], [0.009, 3.261, 3.46], [4.866, 4.816, 5.982], [2.385, 5.172, 4.903], [6.183, 3.154, 0.213], [0.01, 10.547, 0.998], [3.57, 2.398, 0.472], [1.008, 5.414, 2.024], [10.197, 9.292, 8.582], [5.637, 7.924, 2.971], [7.295, 10.32, 4.126], [2.256, 0.63, 2.651], [9.222, 0.161, 6.498], [10.683, 7.957, 2.793], [4.408, 5.024, 0.384], [9.163, 2.418, 1.082]], "Sn": [[0.409, 9.056, 10.387], [3.277, 8.999, 5.867], [8.876, 3.897, 4.26], [10.234, 4.096, 1.552], [0.934, 9.703, 2.732], [5.198, 0.988, 7.743], [6.624, 1.291, 4.893], [1.98, 0.937, 7.581], [3.386, 6.52, 9.836], [3.457, 1.399, 4.174], [9.196, 1.961, 7.37], [4.289, 4.794, 4.107], [8.265, 9.773, 7.878], [5.589, 6.139, 1.668], [7.882, 2.329, 10.25], [8.582, 6.474, 9.645], [3.83, 8.643, 2.403], [6.649, 8.552, 4.642], [4.503, 3.495, 9.641], [9.084, 6.671, 5.883], [1.009, 3.716, 5.346]], "Zn": [[10.449, 9.945, 5.414], [3.113, 5.378, 6.891]]}}, "structure_relaxed_by_dft": {"cubic_cell_side_angstrom": 10.685, "positions_angstrom": {"In": [[0.744, 7.843, 7.533], [6.58, 4.219, 7.063], [1.15, 6.572, 3.795], [3.701, 9.632, 9.845], [8.711, 0.55, 2.367], [1.673, 1.239, 0.64], [8.817, 7.292, 2.119], [5.286, 1.482, 1.296], [5.999, 7.482, 7.726], [6.674, 9.456, 0.338], [0.416, 4.093, 9.035], [2.605, 4.294, 1.394]], "O": [[2.065, 5.066, 10.016], [1.44, 9.969, 6.419], [1.404, 4.427, 7.218], [2.349, 8.416, 3.884], [10.532, 7.988, 5.641], [8.307, 0.817, 8.934], [3.655, 10.315, 7.451], [5.99, 4.793, 3.08], [4.09, 10.126, 4.413], [7.949, 2.194, 3.65], [8.115, 9.232, 1.769], [4.846, 1.731, 5.806], [9.705, 4.968, 10.418], [2.061, 1.926, 5.613], [0.383, 1.959, 8.23], [5.962, 2.755, 8.434], [4.296, 5.183, 8.489], [5.386, 0.152, 9.588], [7.203, 0.78, 0.826], [9.901, 3.017, 5.86], [7.855, 5.037, 5.624], [5.286, 1.597, 3.315], [8.794, 5.09, 2.574], [3.678, 6.206, 2.717], [8.12, 7.326, 4.142], [7.365, 8.48, 9.233], [10.388, 5.417, 4.909], [3.457, 2.109, 8.361], [1.808, 7.895, 9.416], [10.287, 0.063, 3.705], [7.74, 8.13, 6.569], [4.347, 7.963, 8.771], [7.424, 2.399, 6.337], [4.685, 10.046, 1.224], [3.233, 3.278, 3.268], [2.556, 7.307, 6.661], [9.757, 7.615, 0.12], [0.958, 3.116, 0.442], [7.271, 6.639, 0.655], [4.421, 7.561, 0.607], [9.764, 6.439, 7.885], [7.038, 5.817, 8.417], [1.877, 10.662, 9.619], [2.136, 8.957, 1.195], [5.125, 7.97, 5.825], [8.747, 3.399, 8.702], [6.518, 10.44, 6.895], [0.017, 3.243, 3.441], [4.871, 4.848, 5.973], [2.379, 5.166, 4.874], [6.162, 3.163, 0.231], [0.009, 10.527, 0.995], [3.546, 2.381, 0.467], [1.014, 5.414, 2.037], [10.161, 9.257, 8.572], [5.672, 7.924, 2.927], [7.305, 10.302, 4.13], [2.256, 0.643, 2.639], [9.196, 0.154, 6.498], [10.664, 7.963, 2.788], [4.388, 5.009, 0.401], [9.146, 2.413, 1.079]], "Sn": [[0.413, 9.029, 10.366], [3.277, 8.986, 5.863], [8.857, 3.883, 4.252], [10.211, 4.094, 1.55], [0.951, 9.699, 2.728], [5.184, 0.992, 7.727], [6.608, 1.289, 4.883], [1.966, 0.933, 7.571], [3.384, 6.51, 9.798], [3.455, 1.399, 4.17], [9.173, 1.957, 7.362], [4.281, 4.812, 4.102], [8.236, 9.753, 7.879], [5.611, 6.107, 1.65], [7.854, 2.326, 10.236], [8.57, 6.461, 9.621], [3.822, 8.548, 2.377], [6.643, 8.536, 4.624], [4.481, 3.482, 9.626], [9.058, 6.646, 5.877], [1.007, 3.705, 5.324]], "Zn": [[10.401, 9.913, 5.396], [3.111, 5.373, 6.878]]}}, "run_times": ["r²SCAN response to a field in our DFT code, 4 runs (97 to 103 atoms): 28 to 33 s each on one H100."]}